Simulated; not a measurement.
{"formula": "BaAu2Te2", "space_group": "Pnma", "property": "Mössbauer parameters", "of": {"nucleus": "197Au"}, "method": {"name": "r²SCAN+rVV10", "program": "dft", "known_error": "Those of linear gold(I) were 11 to 38% too small, and those of square-planar gold(III) up to 1.9 mm/s off, most of all where the measured one is near zero."}, "notes": ["Spin–orbit coupling is left out, which can move the gradients at and beside Au and Te. In our tests it moved some heavy elements' by next to nothing, and Bi's in Bi₂Se₃ by over half.", "The remaining notes are on the crystal's structure and ground state.", "Without spin–orbit coupling, a narrow gap in r²SCAN+rVV10 of a compound of Sb, Te, Hg or Tl can be too wide as well as too narrow.", "With spin–orbit coupling a gap in r²SCAN+rVV10 is usually too narrow, so it needn't be nearer the real one than the gap without."], "caution": "The crystal's structure or ground state is in some doubt; see the notes after the results.", "structure": {"cell": {"a": 10.638, "b": 4.634, "c": 11.696}, "sites": [["Ba", "4c", 0.2307, 0.25, 0.1831], ["Au", "4c", 0.4025, 0.25, 0.8722], ["Au", "4c", 0.4201, 0.25, 0.4817], ["Te", "4c", 0.0493, 0.25, 0.8152], ["Te", "4c", 0.1647, 0.25, 0.4793]], "relaxed_in": "r²SCAN+rVV10", "starting_structure": "a guess, made by putting other elements into another crystal's structure, and relaxing or resizing it with learned potentials"}, "values": {"sites": {"Au1": {"isomer_shift_mm_per_s": null, "quadrupole_splitting_mm_per_s": 3.79, "Vzz_1e21_V_per_m2": 35.8, "asymmetry": 0.03, "Vzz_axis": "at 85° to its shortest bond (to Te)"}, "Au2": {"isomer_shift_mm_per_s": null, "quadrupole_splitting_mm_per_s": -1.66, "Vzz_1e21_V_per_m2": -15.7, "asymmetry": 0.01, "Vzz_axis": "at 18° to its shortest bond (to Te)"}}}, "ground_state": {"method": "r²SCAN+rVV10", "program": "dft", "energy_above_hull_meV_per_atom": 52, "magnetic_order": "none"}, "notes_on_the_results": {"notes": ["The parameters are for atoms at rest. Velocities are for the γ ray of 77.3 keV. The splitting has the sign of eQVzz, for the ground level's tabulated quadrupole moment Q of +547 mb (Stone, IAEA, INDC(NDS)-0833, 2021). A site's number counts its element's sites in the structure's order.", "At Au1 the isomer shift comes out as +0.95 mm/s.", "At Au2 the isomer shift comes out as −0.23 mm/s.", "By Löwdin's projections in the DFT code, Au1's d orbitals hold 9.76 electrons, and dxy + dx²−y² − (dxz + dyz)/2 − dz² is −0.02, with z along the axis of Vzz; Au2's d orbitals hold 9.76 electrons, and dxy + dx²−y² − (dxz + dyz)/2 − dz² is +0.03, with z along the axis of Vzz. These counts move charge from anions to cations, so they compare only between sites with like neighbours, and to about 0.03 electron. A positive imbalance makes Vzz more positive, but uneven p orbitals, which aren't counted, often outweigh it.", "The isomer shift is against a source in Pt, from the density at the nucleus by a straight line that is fitted to the measured shifts of 12 sites. It misses those by nearly a fifth of their range, so the shift isn't given as a value.", "The remaining notes are on the crystal's structure and ground state.", "The ground state's band edges weren't searched for again with spin–orbit coupling, so its gap with that may be too wide."]}, "run_times": {"this_property": ["r²SCAN+rVV10 single point with electric field gradients (20 atoms, 72 k-points): 66 s on 4 vCPUs (Intel Xeon).", "r²SCAN+rVV10 single point (20 atoms, 72 k-points): 43 s on 16 vCPUs (Intel Xeon).", "Together these used 16 vCPU-minutes."]}}